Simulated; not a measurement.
{"material": "amorphous SiO₂/largely crystalline HfO₂ with an oxide layer of Al, at 10.9×10¹⁴ cations/cm²", "family": "thinner and thicker dipole layers between amorphous silica and largely crystalline hafnia", "design": {"dopant": "Al", "codopant": null, "share": 50, "cations": 12}, "added_cations_1e14_per_cm2": {"Al": 10.88}, "method": "Learned potentials made this structure. NEP89 quenched the two films, and PET-MAD relaxed them, and then, with every mass set to 25 u, melted the middle of the stack at 5000 K, held it at 3200 K for 4.5 ps, cooled it to 1400 K in 9 ps and then to 100 K, and relaxed it. r²SCAN at 500 eV (PAW, Γ point, dipole correction) then relaxed it for up to 12 steps, towards 0.12 eV/Å. Atoms tagged 0 stayed where the potentials put them, and those tagged 2 moved as one body. The undoped stacks' and crystalline oxides' values were calculated beforehand in the DFT code, with the same PAW files. A threshold shift is the vacuum step of a blank, which is the same stack with a layer of HfO₂, less this stack's. The blank's layer has as many cations as this one. What HSE06 adds to the blank is taken from a blank with eight. No cell was tested for whether bonds still join the silica to the hafnia.", "check_against_measurements": "At this dose the method failed its check. With La, Al and Y, mean shifts from the blank were 0.37 V off, where predicting no shift gives 0.29, though the three came out in the measured order. From the stack with no layer, which wasn't the check's zero, they were 0.20 V off. The measured values were interpolated or scaled from other doses, and the other elements and quantities are unchecked at this one. Measured with Al alone, in other stacks: +40 mV for each 10¹⁴/cm² (Suarez-Segovia et al., IEEE Electron Device Letters), and +0.12 V for 0.56 nm of its oxide (Zheng et al., IEEE Transactions on Electron Devices, 2022).", "limits": "There is no silicon channel, gate metal or fixed charge, and the layer was put at the interface by hand. The potentials have no explicit long-range electrostatics. PET-MAD's energies favour large dipoles more than r²SCAN's do, so it probably exaggerates differences between layers. The slab's free faces can set its gap. The melt's height is fixed by an assumed volume for each oxide, which the added thickness mostly repeats.", "note": "This is one small glass. Its step scatters from glass to glass by 0.6 to 1.2 V, depending on the layer, so only the mean of many is a prediction. A state's shares are as the DFT code divides it among the atoms, and another division would give other shares.", "zero_of_the_shifts": "The blank only adds HfO₂ to HfO₂, which should shift nothing, yet its vacuum step lies 0.41 ± 0.05 V from that of the stack with no layer, for an unknown cause. So the zero of these shifts is unsure by about that much, and those from the blank were mostly more negative than the measured ones.", "threshold_shift_of_all_cells_V": {"mean": 0.295, "standard_error": 0.088, "cells": 125, "mean_from_the_stack_with_no_layer": 0.718}, "r2SCAN": {"vacuum_step_hafnia_less_silica_eV": -2.74, "slab_gap_eV": 3.02, "highest_filled_state_shares": {"O": 0.95, "Si": 0.03, "Hf": 0.0, "Al": 0.02}, "lowest_empty_state_shares": {"O": 0.4, "Si": 0.0, "Hf": 0.6, "Al": 0.0}, "threshold_shift_V": 0.946, "largest_force_left_eV_per_angstrom": 0.062, "dopants": {"Al": {"effective_coordination_number": 4.17, "oxygen_bond_angstrom": 1.795, "share_of_its_oxygens_on_Si": 0.47, "share_of_its_oxygens_on_Hf": 0.38}}, "Si_O_Si_bridges": 40, "oxygens_on_one_Si": 16, "O_O_bonds": 0}, "structure_from_the_learned_potentials": {"cell_angstrom": [10.5, 10.5, 30.0], "elements": "O O O O O O O O O O Si O O Si O Si O Si Si Si O O Si O Si Si O O O O O O O O O Si Si Si Si O O O O Si Si Si Si O O O O O O Si O Si Si Si O Si Si O O O Si O O O O O O O O O Hf O O Hf O O O O Hf Hf O Hf Hf O O O O O O O Hf Hf Hf O O O Hf O O O O Hf O O O O O Hf Hf O O O O Hf O O O Hf Hf O O Hf Hf O O O Hf O Hf O O Hf Hf O Hf O Hf O O O Al Al Al O O O Al Al O Al Al O O O O O Al O O O O O Al Al O Al O O O Al", "tags": "111111010110011001101100110001111110100000001100101011010100010101000000212212122222111121121111122112211112221212222211212122112222211111212211111111111111111111111111111111", "positions_angstrom": [[1.601, 6.605, 12.507], [9.852, 3.08, 13.512], [10.228, 9.28, 11.507], [1.39, 0.343, 10.117], [9.972, 4.714, 11.308], [9.962, 3.842, 16.028], [4.453, 9.65, 7.0], [8.629, 1.631, 15.385], [8.537, 1.467, 6.551], [8.826, 6.995, 11.038], [2.724, 7.219, 11.553], [7.376, 3.233, 5.238], [0.946, 4.693, 7.24], [2.885, 3.697, 13.448], [5.74, 0.053, 10.853], [6.876, 3.673, 9.162], [5.668, 2.308, 6.763], [3.432, 3.863, 17.22], [0.473, 1.624, 9.717], [7.638, 4.477, 6.279], [7.581, 4.701, 10.204], [6.962, 2.119, 9.66], [7.037, 1.801, 6.023], [3.736, 7.984, 9.059], [10.019, 2.508, 15.023], [0.813, 9.321, 10.326], [4.227, 7.091, 6.652], [0.634, 2.072, 6.831], [2.06, 8.692, 7.133], [9.316, 7.974, 13.545], [3.794, 8.079, 12.362], [3.755, 6.197, 10.696], [4.296, 3.104, 12.866], [10.272, 2.191, 11.049], [7.198, 9.69, 16.156], [10.15, 5.696, 7.264], [9.713, 7.636, 15.065], [1.544, 3.213, 7.569], [5.978, 0.838, 9.41], [6.539, 0.26, 5.646], [0.088, 8.867, 8.966], [5.784, 6.479, 8.628], [7.687, 3.846, 7.777], [4.573, 2.698, 7.889], [6.137, 9.243, 11.77], [4.84, 7.088, 9.844], [0.469, 8.68, 7.384], [9.09, 5.178, 6.138], [5.833, 7.928, 10.834], [5.279, 3.87, 8.804], [6.094, 1.46, 14.602], [10.352, 9.984, 6.608], [1.647, 3.532, 12.401], [9.037, 8.309, 11.99], [9.738, 0.863, 8.738], [0.073, 3.417, 12.072], [5.798, 6.813, 7.021], [8.992, 5.552, 10.312], [4.536, 1.378, 8.845], [9.944, 0.983, 7.138], [3.575, 8.362, 7.47], [7.734, 9.25, 11.928], [6.461, 5.6, 6.192], [2.839, 2.562, 14.674], [6.073, 9.755, 6.863], [4.655, 4.016, 16.198], [9.519, 5.755, 8.757], [6.605, 8.215, 6.711], [3.15, 3.108, 7.228], [6.627, 10.364, 8.278], [1.504, 2.949, 9.157], [10.481, 7.232, 6.866], [4.604, 1.366, 22.944], [2.791, 7.532, 17.558], [1.102, 8.087, 24.334], [1.099, 9.341, 22.751], [2.697, 8.031, 20.523], [6.35, 5.503, 23.234], [6.476, 1.707, 17.254], [1.104, 6.616, 22.946], [6.35, 4.128, 24.704], [8.098, 9.343, 22.751], [9.851, 5.504, 23.234], [4.603, 2.836, 24.336], [4.636, 0.04, 19.105], [1.027, 4.041, 20.6], [9.772, 1.486, 19.366], [9.636, 5.35, 20.898], [8.101, 6.618, 22.944], [7.98, 7.883, 19.087], [0.534, 3.094, 18.762], [1.104, 4.09, 22.754], [6.329, 5.14, 20.979], [6.422, 2.584, 20.949], [3.044, 6.546, 19.137], [1.072, 9.288, 20.58], [3.025, 1.334, 19.27], [2.853, 1.688, 24.762], [2.851, 4.129, 24.712], [1.185, 0.329, 19.146], [8.002, 3.845, 20.72], [9.847, 1.689, 24.761], [2.853, 6.939, 24.762], [0.564, 6.795, 15.206], [4.69, 2.525, 19.236], [6.319, 8.055, 17.642], [9.879, 2.792, 20.996], [6.351, 9.379, 24.709], [8.102, 1.371, 22.936], [4.602, 6.618, 22.942], [2.876, 0.015, 21.067], [9.849, 0.253, 23.235], [4.624, 3.956, 20.63], [6.35, 6.937, 24.761], [9.851, 6.939, 24.76], [4.607, 9.342, 22.749], [4.598, 4.091, 22.753], [2.851, 0.253, 23.234], [0.396, 8.426, 18.691], [8.046, 0.211, 19.318], [1.1, 1.366, 22.951], [4.49, 9.207, 20.602], [4.603, 8.087, 24.334], [9.874, 0.073, 21.04], [2.852, 9.38, 24.703], [8.101, 2.837, 24.33], [6.409, 1.444, 19.154], [2.617, 2.758, 20.618], [8.101, 4.095, 22.748], [6.356, 1.686, 24.759], [8.1, 8.088, 24.335], [9.85, 4.131, 24.705], [6.354, 0.251, 23.233], [2.972, 5.269, 21.087], [8.163, 2.767, 19.024], [9.802, 6.79, 19.35], [8.232, 9.265, 20.644], [9.915, 8.033, 20.977], [1.101, 2.839, 24.338], [4.924, 8.95, 16.387], [2.852, 5.501, 23.239], [9.846, 9.38, 24.706], [1.124, 5.68, 19.22], [5.041, 7.772, 19.258], [0.458, 4.383, 17.537], [5.66, 10.179, 15.183], [8.756, 10.469, 16.182], [2.977, 2.199, 17.332], [5.537, 6.406, 14.399], [6.336, 9.993, 21.093], [2.41, 1.196, 15.785], [4.62, 7.726, 13.827], [8.53, 6.755, 15.717], [8.634, 5.125, 16.283], [3.177, 8.665, 16.311], [3.884, 4.715, 18.656], [3.094, 7.813, 14.801], [9.918, 9.074, 15.932], [3.916, 0.4, 14.982], [9.784, 0.462, 17.522], [0.532, 9.699, 17.432], [0.687, 1.496, 15.374], [6.201, 6.279, 17.106], [2.041, 4.587, 16.878], [9.43, 5.379, 17.869], [7.242, 4.182, 15.702], [1.964, 6.544, 14.215], [5.751, 5.31, 15.686], [2.896, 5.094, 14.182], [7.004, 2.407, 15.779], [2.082, 10.056, 16.641], [5.681, 9.25, 13.46], [1.937, 8.258, 10.609], [4.453, 1.9, 14.128]]}, "structure_after_r2SCAN": {"cell_angstrom": [10.5, 10.5, 30.0], "elements": "O O O O O O O O O O Si O O Si O Si O Si Si Si O O Si O Si Si O O O O O O O O O Si Si Si Si O O O O Si Si Si Si O O O O O O Si O Si Si Si O Si Si O O O Si O O O O O O O O O Hf O O Hf O O O O Hf Hf O Hf Hf O O O O O O O Hf Hf Hf O O O Hf O O O O Hf O O O O O Hf Hf O O O O Hf O O O Hf Hf O O Hf Hf O O O Hf O Hf O O Hf Hf O Hf O Hf O O O Al Al Al O O O Al Al O Al Al O O O O O Al O O O O O Al Al O Al O O O Al", "tags": "111111010110011001101100110001111110100000001100101011010100010101000000212212122222111121121111122112211112221212222211212122112222211111212211111111111111111111111111111111", "positions_angstrom": [[1.559, 6.535, 12.406], [9.879, 3.13, 13.373], [10.252, 9.282, 11.52], [1.398, 0.344, 10.124], [9.972, 4.758, 11.243], [9.882, 3.773, 15.864], [4.453, 9.65, 7.0], [8.604, 1.563, 15.107], [8.537, 1.467, 6.551], [8.793, 7.027, 10.942], [2.671, 7.169, 11.456], [7.376, 3.233, 5.238], [0.946, 4.693, 7.24], [2.928, 3.618, 13.159], [5.717, 0.034, 10.831], [6.876, 3.673, 9.162], [5.668, 2.308, 6.763], [3.367, 3.796, 16.896], [0.477, 1.615, 9.682], [7.638, 4.477, 6.279], [7.56, 4.711, 10.207], [6.962, 2.118, 9.67], [7.037, 1.801, 6.023], [3.736, 7.984, 9.059], [9.996, 2.468, 14.832], [0.813, 9.323, 10.309], [4.227, 7.091, 6.652], [0.634, 2.072, 6.831], [2.06, 8.692, 7.133], [9.244, 7.85, 13.435], [3.717, 8.082, 12.24], [3.733, 6.147, 10.645], [4.312, 2.989, 12.555], [10.209, 2.193, 10.967], [7.202, 9.593, 15.882], [10.15, 5.696, 7.264], [9.706, 7.534, 14.93], [1.544, 3.213, 7.569], [5.978, 0.838, 9.41], [6.539, 0.26, 5.646], [0.088, 8.867, 8.966], [5.784, 6.479, 8.628], [7.687, 3.846, 7.777], [4.573, 2.698, 7.889], [6.156, 9.211, 11.684], [4.824, 7.06, 9.822], [0.469, 8.68, 7.384], [9.09, 5.178, 6.138], [5.839, 7.872, 10.817], [5.279, 3.87, 8.804], [6.07, 1.349, 14.286], [10.352, 9.984, 6.608], [1.666, 3.504, 12.152], [9.03, 8.305, 11.904], [9.738, 0.863, 8.738], [0.075, 3.438, 11.927], [5.798, 6.813, 7.021], [8.962, 5.568, 10.271], [4.536, 1.378, 8.845], [9.944, 0.983, 7.138], [3.575, 8.362, 7.47], [7.751, 9.276, 11.846], [6.461, 5.6, 6.192], [2.842, 2.434, 14.338], [6.073, 9.755, 6.863], [4.614, 3.924, 15.91], [9.519, 5.755, 8.757], [6.605, 8.215, 6.711], [3.15, 3.108, 7.228], [6.627, 10.364, 8.278], [1.504, 2.949, 9.157], [10.481, 7.232, 6.866], [4.508, 1.292, 22.598], [2.692, 7.507, 17.301], [1.006, 8.013, 23.988], [1.003, 9.267, 22.405], [2.617, 7.964, 20.197], [6.254, 5.428, 22.888], [6.404, 1.603, 16.912], [1.008, 6.542, 22.6], [6.254, 4.054, 24.358], [8.002, 9.269, 22.405], [9.755, 5.43, 22.888], [4.507, 2.761, 23.99], [4.526, -0.037, 18.758], [0.956, 3.964, 20.274], [9.682, 1.416, 19.043], [9.595, 5.292, 20.613], [8.005, 6.544, 22.598], [7.917, 7.783, 18.786], [0.509, 2.994, 18.467], [1.009, 4.016, 22.408], [6.238, 5.09, 20.646], [6.379, 2.532, 20.603], [3.007, 6.484, 18.827], [0.994, 9.212, 20.257], [2.938, 1.274, 18.948], [2.757, 1.614, 24.416], [2.755, 4.055, 24.366], [1.112, 0.237, 18.815], [7.933, 3.802, 20.354], [9.751, 1.615, 24.415], [2.757, 6.865, 24.416], [0.526, 6.64, 15.064], [4.619, 2.433, 18.936], [6.34, 7.901, 17.31], [9.78, 2.733, 20.668], [6.255, 9.305, 24.363], [8.006, 1.297, 22.589], [4.506, 6.544, 22.596], [2.788, -0.051, 20.733], [9.753, 0.179, 22.889], [4.552, 3.881, 20.293], [6.254, 6.863, 24.415], [9.755, 6.865, 24.414], [4.512, 9.268, 22.403], [4.503, 4.016, 22.407], [2.755, 0.179, 22.888], [0.309, 8.367, 18.394], [7.961, 0.114, 18.974], [1.004, 1.292, 22.605], [4.41, 9.139, 20.244], [4.507, 8.013, 23.988], [9.782, 0.003, 20.698], [2.756, 9.306, 24.357], [8.005, 2.763, 23.984], [6.334, 1.36, 18.813], [2.553, 2.691, 20.315], [8.006, 4.021, 22.402], [6.26, 1.612, 24.412], [8.005, 8.014, 23.989], [9.754, 4.057, 24.359], [6.258, 0.176, 22.887], [2.881, 5.206, 20.752], [8.082, 2.677, 18.681], [9.742, 6.73, 19.055], [8.143, 9.19, 20.308], [9.832, 7.963, 20.679], [1.005, 2.765, 23.992], [4.914, 8.859, 16.165], [2.756, 5.427, 22.892], [9.75, 9.306, 24.36], [1.055, 5.583, 18.851], [4.988, 7.688, 18.934], [0.415, 4.35, 17.304], [5.654, 10.099, 14.96], [8.744, 10.391, 15.875], [2.926, 2.146, 17.026], [5.566, 6.345, 14.156], [6.246, 9.946, 20.745], [2.396, 1.127, 15.491], [4.596, 7.645, 13.64], [8.517, 6.72, 15.677], [8.531, 5.03, 16.115], [3.158, 8.627, 16.072], [3.817, 4.635, 18.336], [3.089, 7.661, 14.644], [9.941, 9.008, 15.705], [3.899, 0.286, 14.724], [9.728, 0.419, 17.223], [0.511, 9.681, 17.174], [0.669, 1.464, 15.168], [6.171, 6.097, 16.864], [1.978, 4.519, 16.557], [9.285, 5.215, 17.726], [7.203, 4.088, 15.402], [1.954, 6.394, 14.089], [5.71, 5.197, 15.395], [2.958, 4.991, 13.946], [6.965, 2.314, 15.446], [2.069, 10.016, 16.386], [5.673, 9.156, 13.329], [1.877, 8.191, 10.518], [4.43, 1.735, 13.769]]}, "run_times": ["melt and quench of 2 cells with the learned potential PET-MAD, 64 runs (174 atoms): 3,056 to 6,190 s each on 4 vCPUs (AMD EPYC).", "r²SCAN relaxation, 128 runs (174 atoms): 103 to 1,002 s each on 16 vCPUs (AMD EPYC, Intel Xeon).", "HSE06 single point, 4 runs (174 atoms): 357 to 930 s each on 16 vCPUs (AMD EPYC, Intel Xeon)."]}